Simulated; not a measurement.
{"formula": "C4H10N4O2", "space_group": "P-1", "property": "band gap", "method": {"name": "HSE06, without phonons or spin–orbit coupling, but for the values that name the coupling", "program": "dft", "known_error": "In our tests on crystals of molecules or rare-gas atoms, HSE06's gap was 2 to 4.6 eV narrower than our G₀W₀'s and 3.8 narrower than one measured band gap, though 0.3 above one edge of absorption."}, "notes": ["HSE06's band edges were sought on its k-mesh, at points where the ground state's bands lie at or near their edges, and where its own levels pointed to a narrower gap. So a place that symmetry doesn't fix is usually taken from those bands, and is only rough.", "Coordinates of k are in the reciprocal axes of the conventional cell."], "structure": {"cell": {"a": 5.022, "b": 7.807, "c": 8.816, "alpha": 82.93, "beta": 78.18, "gamma": 72.65}, "sites": [["C", "2i", 0.0936, 0.1179, 0.1224], ["C", "2i", 0.1751, 0.2111, 0.9623], ["C", "2i", 0.3155, 0.3315, 0.1494], ["C", "2i", 0.3408, 0.2614, 0.576], ["H", "2i", 0.0126, 0.6968, 0.0778], ["H", "2i", 0.032, 0.4821, 0.6469], ["H", "2i", 0.1291, 0.8801, 0.8538], ["H", "2i", 0.1432, 0.1986, 0.3424], ["H", "2i", 0.2237, 0.9782, 0.1333], ["H", "2i", 0.2343, 0.7615, 0.4261], ["H", "2i", 0.2838, 0.1155, 0.8738], ["H", "2i", 0.3101, 0.9442, 0.4846], ["H", "2i", 0.3694, 0.4941, 0.6543], ["H", "2i", 0.4277, 0.4031, 0.9172], ["O", "2i", 0.1707, 0.1817, 0.5514], ["O", "2i", 0.4065, 0.4325, 0.2117], ["N", "2i", 0.1487, 0.229, 0.2263], ["N", "2i", 0.2445, 0.4319, 0.6189], ["N", "2i", 0.362, 0.3087, -0.0054], ["N", "2i", 0.3811, 0.8213, 0.4393]], "relaxed_in": "r²SCAN+rVV10", "starting_structure": "a measured one from the Crystallography Open Database"}, "values": {"band_gap_eV": 6.38, "gap_type": "indirect", "valence_top_at": "zone-boundary point k = (0, 0.5, 0)", "conduction_bottom_at": "Γ", "least_direct_gap_eV": 6.58, "least_direct_gap_at": "near k = (0.01, 0.09, 0.03)", "band_gap_with_spin_orbit_eV": 6.38}, "ground_state": {"method": "r²SCAN+rVV10", "program": "dft", "energy_above_hull_meV_per_atom": 67, "band_gap_eV": 5.25, "magnetic_order": "none"}, "notes_on_the_results": {"notes": ["Spin–orbit coupling doesn't change the gap in r²SCAN on this structure, and so is taken not to change HSE06's.", "The remaining notes are on the crystal's structure and ground state.", "Its volume ends 8% smaller than in the measured structure from which it began. The calculation leaves out thermal and zero-point expansion."]}, "run_times": {"this_property": ["HSE06 single point with band energies (40 atoms, 18 k-points, bands at 7 k-points): 23 s on 16 vCPUs (Intel Xeon).", "r²SCAN single point, 2 runs (40 atoms): 5 s (32 k-points) and 16 s (140 k-points) on 16 vCPUs.", "r²SCAN single point with band energies, 3 runs (40 atoms, 32 k-points): from 6 s (bands at 15 k-points) to 18 s (bands at 115 k-points) on 16 vCPUs, summing to 36 s.", "r²SCAN+SOC single point with band energies (40 atoms, 32 k-points, with a search for the band edges over many further k-points): 76 s on 16 vCPUs (Intel Xeon).", "Together these used 42 vCPU-minutes.", "Of these, the runs added for a study of the band edges with spin–orbit coupling (methods run: r²SCAN, r²SCAN+SOC) used 35 vCPU-minutes.", "A calculation may also rest on runs that weren't added for it."]}}